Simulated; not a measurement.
{"formula": "La8PTe4S3", "space_group": "R-3m", "property": "vacancy", "of": {"defect": "Te vacancy", "site": ["Te", "3b", 0, 0, 0.5], "charge": 0}, "method": {"name": "r²SCAN+rVV10 supercell, relaxed in a fixed cell", "program": "dft", "known_error": "In 25 pure metals the vacancy's energy was 0.3 eV from the measured one on average and up to 1.1 eV off; no alloy or metallic compound was checked, and of magnetic compounds only two oxides, whose O vacancies were 0.3 and 0.9 eV too high."}, "notes": ["It is in a supercell of 64 atoms that repeats every 12.4 Å.", "Its cell was run without spin, so no moment was looked for.", "In the compound the chemical potential of Te is at most its element's, and wherever it is lower, the vacancy costs less by as much.", "An element's sites are numbered in the order in which the structure lists them.", "The values leave out spin–orbit coupling."], "structure": {"cell": {"a": 8.639, "c": 21.993}, "sites": [["La", "6c", 0, 0, 0.2628], ["La", "18h", 0.1657, 0.8343, 0.0707], ["P", "3a", 0, 0, 0], ["Te", "3b", 0, 0, 0.5], ["Te", "9d", 0.5, 0, 0.5], ["S", "9e", 0.5, 0, 0]], "relaxed_in": "r²SCAN+rVV10", "starting_structure": "a calculated one from the Alexandria database"}, "values": {"formation_energy_with_its_atom_put_in_its_element_eV": 4.36, "the_same_with_no_atom_moved_eV": 4.37, "element_as": "trigonal Te (space group P3_121)", "change_of_net_moment_muB": null}, "ground_state": {"method": "r²SCAN+rVV10", "program": "dft", "energy_above_hull_meV_per_atom": 0, "magnetic_order": "none"}, "notes_on_the_results": {"notes": ["Of the sites that DFT relaxed, the cheapest is Te1.", "Relaxing moves the nearest atoms: 6 La by under 0.01 Å.", "A learned potential (PET-OMat) gave DFT its first guesses, and found no other low minimum by pushing the atoms around this vacancy. Also relaxed: Te2, 0.17 eV higher (its largest move is Te's 0.03 Å). That comparison is only on the relaxation's coarser k-points."]}, "run_times": {"this_property": ["The learned potential PET-OMat, relaxations of a supercell with a vacancy (63 atoms, 2 defect positions): 31 s on 16 vCPUs (AMD EPYC).", "r²SCAN+rVV10 relaxation in a fixed cell, 3 runs (3×3×3 k-mesh, 4 steps): from 35 s (64 atoms) to 1.9 min (63 atoms) on 16 vCPUs (AMD EPYC), summing to 3.4 min.", "r²SCAN+rVV10 single point, 5 runs: from 9 s (16 atoms, 108 k-points) to 3.0 min (63 atoms, 108 k-points) on 16 vCPUs, summing to 4.8 min.", "Together these used 2.3 vCPU-hours.", "Its runs, timed or not, include those on the perfect crystal, but not any shared ones behind its element's energy."]}}